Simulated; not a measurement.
{"formula": "Sc2HfAu3", "space_group": "Cmmm", "property": "relaxed structure and formation energy", "method": {"name": "r²SCAN", "program": "our DFT code", "known_error": "On alloys and other crystals with few anions or none in our tests, it missed measured formation enthalpies by 0.05 eV per atom and volumes by 1.5% on average. Its competing phases and elements may have used any of our builds. Put on one zero, their energies agreed within 0.13 meV per atom in nine of ten, but about one magnetic run in fifty ended in another state."}, "notes": ["A learned potential took the relaxation's first steps, and DFT finished it. No distortion of lower symmetry was looked for, except any that an order of spins or orbitals brings, so the crystal may be unstable against one.", "The values with spin–orbit coupling rest on a further run, with no atom moved. All the others leave it out. In our tests on six compounds, our DFT code and VASP differed by 0.01 eV per atom on average in the coupling's effect on the formation energy.", "The hull is built from a list of measured and predicted phases of these elements, in the same method. Most of those were relaxed by a learned potential and then loosely by DFT, which in a few left the potential's cell as it was.", "In our tests the cohesive energies of 22 transition metals missed by 0.4 eV per atom on average, and a compound carries its elements' errors in proportion.", "The states at the Fermi level are averaged over about 0.1 eV.", "A label such as Au1 counts that element's sites, in the structure's order.", "The formation energy is relative to hcp Sc (ferromagnetic in r²SCAN, unlike the real metal; the moments lower that metal by about 40 meV per Sc atom), hcp Hf and fcc Au.", "Our list of phases has no other structure of this formula, so none was compared."], "values": {"formation_energy_eV_per_atom": -0.708, "energy_above_hull_meV_per_atom": 60, "cohesive_energy_eV_per_atom": 4.82, "band_gap_eV": 0.0, "states_at_fermi_level_per_eV_per_atom": 0.78, "unenhanced_sommerfeld_coefficient_mJ_per_K2_per_mol_of_atoms": 1.83, "density_g_per_cm3": 12.24, "volume_Å3_per_atom": 19.43, "magnetic_order": "none", "formation_energy_with_spin_orbit_eV_per_atom": -0.742, "band_gap_with_spin_orbit_eV": 0.0, "states_at_fermi_level_with_spin_orbit_per_eV_per_atom": 0.77, "dimensions_of_bonding": 3, "is_polar": false, "nearest_neighbours_Å": {"Hf–Au": 2.89, "Sc–Au": 2.93}, "neighbours": {"Sc": "8 Au (4 at 2.93, 2 at 2.95 and 2 at 2.96 Å), 4 Sc (2 at 3.35 and 2 at 3.37 Å) and 2 Hf at 3.42 Å", "Hf": "8 Au (4 at 2.89 and 4 at 2.93 Å), 2 Hf at 3.37 Å and 4 Sc at 3.42 Å", "Au1": "4 Hf at 2.93 Å, 4 Sc at 2.96 Å and 6 Au (4 at 3.36 and 2 at 3.37 Å)", "Au2": "2 Hf at 2.89 Å, 6 Sc (4 at 2.93 and 2 at 2.95 Å) and 4 Au (2 at 3.36 and 2 at 3.37 Å)"}, "lowest_mixture_of_other_formulas": [{"formula": "ScAu", "space_group": "Cmcm", "share_of_atoms": 0.667, "formation_energy_eV_per_atom": -0.86, "structure_is_by_analogy": true}, {"formula": "HfAu", "space_group": "P4/nmm", "share_of_atoms": 0.333, "formation_energy_eV_per_atom": -0.584, "structure_is_from": "the Materials Project"}], "energy_above_that_mixture_meV_per_atom": 60}, "structure": {"cell": {"a": 4.801, "b": 14.408, "c": 3.37}, "sites": [["Sc", "4i", 0, 0.3312, 0], ["Hf", "2a", 0, 0, 0], ["Au", "2c", 0.5, 0, 0.5], ["Au", "4j", 0, 0.1629, 0.5]], "relaxed_in": "r²SCAN", "before_relaxation": {"source": "a calculated one from the Alexandria database", "space_group": "Cmmm", "cell": {"a": 4.868, "b": 14.59, "c": 3.334}, "sites": [["Sc", "4i", 0, 0.3317, 0], ["Hf", "2a", 0, 0, 0], ["Au", "2c", 0.5, 0, 0.5], ["Au", "4j", 0, 0.1643, 0.5]]}}, "notes_on_the_results": {"notes": ["The ScAu in the mixture lies 5 meV per atom below a measured form, which is in space group Pm-3m (COD 1510291).", "No lower state came from starting with parallel or opposed spins."]}, "run_times": {"relaxation_and_ground_state": ["The learned potential PET-MAD, first guess at the structure, which DFT may not use (6 atoms): 16 s on 4 vCPUs (AMD EPYC).", "Our DFT code, r²SCAN single point, 14 runs: from 9 s (6 atoms, 288 k-points, light settings) to 38 s (12 atoms, 144 k-points, spin-polarised, light settings) on 4 vCPUs (AMD EPYC), summing to 4.8 min.", "Our DFT code, r²SCAN single point, 2 runs (12 atoms, 144 k-points, spin-polarised, light settings): 12 to 17 s each on 16 vCPUs (AMD EPYC).", "Our DFT code, r²SCAN relaxation (6 atoms, 320 k-points, 6 steps): 21 s on 4 vCPUs (AMD EPYC).", "Our DFT code, r²SCAN relaxation (6 atoms, 720 k-points, 6 steps): 17 s on 16 vCPUs (AMD EPYC).", "Our DFT code, r²SCAN single point with band energies (6 atoms, 384 k-points, bands at 334 k-points): 7 s on 16 vCPUs (AMD EPYC).", "Our DFT code, r²SCAN single point with density of states (6 atoms, 144 k-points, 1,152-point k-mesh for the density of states): 19 s on 4 vCPUs (AMD EPYC).", "Our DFT code, r²SCAN+SOC single point with density of states (6 atoms, 144 k-points, 1,152-point k-mesh for the density of states): 22 s on 16 vCPUs (AMD EPYC).", "Together these used 43 vCPU-minutes."]}}